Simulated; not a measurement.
{"formula": "BaAg6Ge2", "space_group": "P4/mmm", "property": "electric field gradients and quadrupole couplings", "method": {"name": "r²SCAN", "program": "dft", "known_error": "In our tests on 74 crystals, 83 quadrupole couplings of various elements lay typically 10% from the measured ones, and within 25% four times in five, though small ones can be far off."}, "notes": ["The gradients are for atoms at rest. Vzz is the tensor's principal value of largest size. A coupling is the size of eQVzz/h, for the isotope's tabulated quadrupole moment Q (Stone, IAEA, INDC(NDS)-0833, 2021). A site's number counts its element's sites in the structure's order."], "caution": "Some of these results are doubtful; see the notes after them.", "values": {"sites": {"Ba": {"Vzz_1e21_V_per_m2": 2.62, "asymmetry": 0.0, "Vzz_axis": "along c", "isotope": "137Ba", "quadrupole_coupling_size_MHz": 15.0, "highest_NQR_line_MHz": 7.49}, "Ag1": {"Vzz_1e21_V_per_m2": 4.45, "asymmetry": 0.0}, "Ag2": {"Vzz_1e21_V_per_m2": 2.69, "asymmetry": 0.0}, "Ag3": {"Vzz_1e21_V_per_m2": 5.85, "asymmetry": 0.63}, "Ge": {"Vzz_1e21_V_per_m2": 8.78, "asymmetry": 0.0, "isotope": "73Ge", "quadrupole_coupling_size_MHz": 41.6, "highest_NQR_line_MHz": 6.93}}}, "structure": {"cell": {"a": 4.594, "c": 8.768}, "sites": [["Ba", "1a", 0, 0, 0], ["Ag", "1b", 0, 0, 0.5], ["Ag", "1d", 0.5, 0.5, 0.5], ["Ag", "4i", 0, 0.5, 0.3069], ["Ge", "2h", 0.5, 0.5, 0.1472]], "relaxed_in": "r²SCAN", "starting_structure": "a calculated one from the Alexandria database"}, "ground_state": {"method": "r²SCAN", "program": "dft", "energy_above_hull_meV_per_atom": 41, "magnetic_order": "none"}, "notes_on_the_results": {"notes": ["At Ag1, Ag2, Ag3 and Ge, a coarser mesh of k-points may change the gradient by up to a quarter, or by 0.04 × 10²¹ V/m² where it is small."]}, "run_times": {"this_property": ["r²SCAN single point with electric field gradients (9 atoms, 2,250 k-points): 14 s on 16 vCPUs (AMD EPYC).", "r²SCAN single point with electric field gradients (9 atoms, 980 k-points): 25 s on 4 vCPUs (AMD EPYC).", "Together these used 5.4 vCPU-minutes."]}}